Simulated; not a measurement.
{"formula": "AgZnPS4", "space_group": "Pna2_1", "property": "point defect", "of": {"defect": "N on S's site", "site": ["S", "4a", 0.113, 0.7482, 0.3295]}, "method": {"name": "HSE06 supercell at one k-point, with the atoms held where r²SCAN left them after a search in PBEsol, and corrected for its size", "program": "VASP 6.6.1, with our DFT code for the band gap and the permittivities, and pydefect 0.10.1 for the correction", "known_error": "Only two deep acceptors' levels were checked, which were 0.06 and 0.13 eV deeper than measured; it binds localised holes less deeply than our study in r²SCAN, by up to 2 eV in the widest gaps."}, "notes": ["Only the nearest neighbours are listed, so longer bonds may be left out.", "The remaining notes are on the crystal's structure and ground state.", "r²SCAN puts Cu's and Ag's filled d levels too high, so such a compound's gap is typically 0.6 to 1.1 eV too narrow, and can close."], "caution": "Some of these results are doubtful; see the notes after them.", "structure": {"cell": {"a": 12.589, "b": 7.609, "c": 6.117}, "sites": [["Ag", "4a", 0.0731, 0.2195, 0], ["Zn", "4a", 0.1589, 0.4846, 0.4966], ["P", "4a", 0.0952, 0.7314, 0.9945], ["S", "4a", 0.0624, 0.2326, 0.4133], ["S", "4a", 0.113, 0.7482, 0.3295], ["S", "4a", 0.168, 0.9465, 0.8549], ["S", "4a", 0.1696, 0.5099, 0.881]], "relaxed_in": "r²SCAN", "starting_structure": "a measured one from the Crystallography Open Database"}, "values": {"host_band_gap_eV": 3.4, "stable_charges": [1, 0, -1], "further_charges_may_be_stable": true, "transition_levels": [{"charges": "+1/0", "above_valence_band_eV": 0.14, "below_conduction_band_eV": 3.26}, {"charges": "0/-1", "above_valence_band_eV": 0.68, "below_conduction_band_eV": 2.71}]}, "ground_state": {"method": "r²SCAN", "program": "our DFT code", "energy_above_hull_meV_per_atom": 0, "magnetic_order": "none"}, "notes_on_the_results": {"notes": ["Charges from +3 to −1 were calculated, in a supercell of 56 atoms whose images lie 9.8 Å apart. There, at one mean-value k-point, away from Γ, VASP relaxed 21 defect structures with PBEsol, and then, with r²SCAN, the best at each charge that the defect held. A relaxation stops, often at its first step in the second functional, once it is predicted to gain under 4 meV more in the first or 8 meV in the second, and that gain is counted. One that runs out of steps may have up to 50 meV left. The size correction (after Kumagai and Oba) uses a static permittivity of 8.4 to 8.7 by axis. Of three sites it is on the one that is lowest at a charge of −1, by 0.02 and 0.17 eV in PBEsol. Its other charges were started only there, and on another site its levels may differ. Of the four sites that S has, only three were calculated.", "VASP then ran HSE06 on five of the defect's structures and on the perfect cell, with the atoms held. Those are the states that were stable in r²SCAN or might become so, and the hybrid hasn't tested any other charge. The valence-band top is the perfect cell's highest level, moved by r²SCAN's step from its k-point to the true top, and the gap of 3.4 eV is HSE06's by our DFT code.", "As the Fermi level rises through the gap, the defect's charge goes from +1 to 0, then −1. (+1/0) lies 0.14 eV above the valence-band top and 3.26 eV below the conduction-band bottom. (0/−1) lies 0.68 eV above the valence-band top and 2.71 eV below the conduction-band bottom.", "Counting from the valence-band top, the study from r²SCAN's energies, in the same gap, has (0/−1) at 0.76 eV. That study's energy at a charge of 0 isn't plain r²SCAN's, whose self-interaction tends to spread a carrier. The trapped hole's energy is taken from its orbital, as calculated in the same structure without that carrier.", "At a charge of −1, it has 1 P at 1.55 Å, 1 Zn at 1.91 Å and 1 Ag at 2.26 Å, where S had 1 P at 2.07 Å, 1 Zn at 2.32 Å and 1 Ag at 2.58 Å, and lies 0.5 Å off the site. At a charge of 0, with one unpaired electron and 58% of the atoms' spin on one N, it has 1 P at 1.61 Å, 1 Zn at 1.97 Å and 1 Ag at 2.23 Å, where S had 1 P at 2.07 Å, 1 Zn at 2.32 Å and 1 Ag at 2.58 Å, and lies 0.5 Å off the site. At a charge of +1, it has 1 P at 1.67 Å, 1 S at 1.86 Å, 1 Zn at 2.00 Å and 1 Ag at 2.42 Å, where S had 1 P at 2.07 Å, 1 Zn at 2.32 Å and 1 Ag at 2.58 Å, and lies 0.6 Å off the site, and one S atom has moved 1.9 Å towards the defect's site.", "At a charge of +2, HSE06 leaves a force of 1.1 eV/Å, net of any in the perfect cell, on an atom of a localised state that misses being stable by 0.20 eV, so that state might gain up to some tenths of an eV by relaxing. With self-interaction taken out, the study in r²SCAN traps a hole 0.76 eV from the valence-band top, at a charge of 0. Methods can differ by half an eV or more on such a carrier, even on one structure.", "No starting structure put a second hole into the first one's distortion, so a state with two may lie lower than any here, which would deepen its level or add one.", "HSE06 often makes so wide a gap too narrow, by a few tenths of an eV or, in the widest, by over 2 eV, so levels may lie further from one edge or both than is given, and one just inside the true gap may be missed."]}, "run_times": {"this_property": ["Our DFT code, r²SCAN single point (28 atoms, 18 k-points): 26 s on 4 vCPUs (AMD EPYC).", "Our DFT code, HSE06 single point with band energies (28 atoms, 18 k-points, bands at 5 k-points): 3.5 min on 32 vCPUs (AMD EPYC).", "Our DFT code, r²SCAN single point with band energies (28 atoms, 32 k-points, bands at 4 k-points): 37 s on 4 vCPUs (AMD EPYC).", "Our DFT code, r²SCAN DFPT Γ-point phonons, permittivity and Born charges with their ground state (28 atoms, 36 k-points, further k-points of its own for the field's response): 5.1 min on 16 vCPUs (AMD EPYC).", "pydefect, finite-size charge corrections, 31 runs: 2 to 4 s each on 4 vCPUs, summing to 71 s.", "Its runs, timed or not, include those on the perfect crystal, and the semilocal search for the defect's structures."]}}